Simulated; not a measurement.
{"formula": "TbMnGe", "space_group": "Pnma", "property": "relaxed structure and formation energy", "method": {"name": "r²SCAN", "program": "our DFT code", "known_error": "On magnetic metals in our tests, it missed measured formation enthalpies by 0.08 eV per atom and volumes by 2% on average. Its competing phases and elements may have used one too. Put on one zero, their energies agreed within 0.13 meV per atom in nine of ten, but about one magnetic run in fifty ended in another state."}, "notes": ["A learned potential took the relaxation's first steps, and DFT finished it. No distortion of lower symmetry was looked for, except any that an order of spins or orbitals brings, so the crystal may be unstable against one.", "The hull is built from a list of measured and predicted phases of these elements, in the same method. Most of those were relaxed by a learned potential and then loosely by DFT, which in a few left the potential's cell as it was.", "The states at the Fermi level are averaged over about 0.1 eV.", "Tb is calculated as trivalent, with its 4f electrons held in the core, so their moment and levels are left out. Its PAW file is pslibrary's, regenerated with an added f projector that was set by agreement with VASP.", "Holding 4f in the core leaves false steps in formation energy from one lanthanide to the next. The energy above the hull mostly cancels these steps. A frozen 4f shell overstates the lanthanides' contraction. In our r²SCAN tests against measured cells, insulators' volumes were typically 2% too large with Pr or Nd and 1 to 2% too small with Dy to Tm, against 0.5% too large with Y, La or Lu.", "A non-collinear magnetic order, of which none was calculated, may be lower.", "r²SCAN can give a metal moments that are too large, or that the real one lacks, and can choose the wrong order.", "r²SCAN's large moments on Mn made several metals' volumes over 5% too large in our tests."], "caution": "Some of these results are doubtful; see the notes after them.", "values": {"formation_energy_eV_per_atom": -0.708, "energy_above_hull_meV_per_atom": 0, "band_gap_eV": 0.0, "states_at_fermi_level_per_eV_per_atom": 0.51, "unenhanced_sommerfeld_coefficient_mJ_per_K2_per_mol_of_atoms": 1.2, "density_g_per_cm3": 7.9, "volume_Å3_per_atom": 20.07, "magnetic_order_without_4f_moments": "antiferromagnetic", "kind_of_order_is_decided_in_this_method": true, "net_moment_without_4f_moments_μB_per_formula_unit": 0.0, "dimensions_of_bonding": 3, "is_polar": false, "nearest_neighbours_Å": {"Mn–Ge": 2.6, "Tb–Ge": 3.0}, "neighbours": {"Tb": "5 Ge (2 at 3.00, 1 at 3.01 and 2 at 3.03 Å), 6 Mn (2 at 3.21, 1 at 3.23 and 3 at 3.32 Å) and 4 Tb (2 at 3.55 and 2 at 3.76 Å)", "Mn": "4 Ge (2 at 2.60, 1 at 2.64 and 1 at 2.80 Å), 2 Mn at 3.03 Å and 6 Tb (2 at 3.21, 1 at 3.23 and 3 at 3.32 Å)", "Ge": "4 Mn (2 at 2.60, 1 at 2.64 and 1 at 2.80 Å) and 5 Tb (2 at 3.00, 1 at 3.01 and 2 at 3.03 Å)"}, "lowest_mixture_of_other_formulas": [{"formula": "Tb3Mn2Ge3", "space_group": "Cmcm", "share_of_atoms": 0.889, "formation_energy_eV_per_atom": -0.796, "structure_is_by_analogy": true}, {"formula": "Mn", "share_of_atoms": 0.111}], "energy_above_that_mixture_meV_per_atom": 0}, "structure": {"cell": {"a": 7.116, "b": 4.149, "c": 8.156}, "sites": [["Tb", "4c", 0.0221, 0.25, 0.1757], ["Mn", "4c", 0.1398, 0.25, 0.5584], ["Ge", "4c", 0.2754, 0.25, 0.8807]], "relaxed_in": "r²SCAN", "before_relaxation": {"source": "a calculated one from the Materials Project", "space_group": "Pnma", "cell": {"a": 7.107, "b": 4.125, "c": 7.962}, "sites": [["Tb", "4c", 0.0231, 0.25, 0.1814], ["Mn", "4c", 0.1328, 0.25, 0.5551], ["Ge", "4c", 0.2766, 0.25, 0.8819]]}}, "notes_on_the_results": {"notes": ["The formation energy is relative to hcp Tb (taken without spin, though weak 5d moments would lower it by about 20 meV per atom), antiferromagnetic δ-Mn (lower in r²SCAN than its usual form) and diamond Ge.", "Learned potentials relaxed some other structures of this formula and put them higher, and DFT didn't calculate them, so one may still be lower. The nearest is in space group P4/nmm, and is estimated to lie about 45 meV per atom higher.", "The relaxed crystal is itself among the listed phases, one from the Materials Project, and the Materials Project or the COD lists a sample in its space group.", "In its magnetic order, a distortion strains the crystal by up to 0.4% and shifts atoms by up to 0.01 Å, which is averaged out in the structure that is given."]}, "run_times": {"relaxation_and_ground_state": ["The learned potential PET-OMat, first guess at the structure, which DFT may not use (12 atoms): 8 s on 4 vCPUs (Intel Xeon).", "Our DFT code, r²SCAN single point (12 atoms, 54 k-points, spin-polarised): 40 s on 4 vCPUs (AMD EPYC).", "Our DFT code, r²SCAN single point, 17 runs (spin-polarised): from 12 s (12 atoms, 192 k-points, light settings) to 55 s (24 atoms, 180 k-points) on 16 vCPUs (AMD EPYC), summing to 6.9 min.", "Our DFT code, r²SCAN relaxation, 3 runs (spin-polarised): from 27 s (12 atoms, 168 k-points, 7 steps) to 59 s (24 atoms, 90 k-points, 6 steps) on 16 vCPUs (AMD EPYC), summing to 2.0 min.", "Our DFT code, r²SCAN single point with band energies (24 atoms, 180 k-points, bands at 157 k-points, spin-polarised): 2.7 min on 16 vCPUs (AMD EPYC).", "Together these used 3.2 vCPU-hours."]}}